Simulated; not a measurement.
{"formula": "RbCu2I2Br", "space_group": "P2_1/m", "property": "Bader charges", "method": {"name": "r²SCAN+rVV10, with Bader's analysis of the density", "program": "our DFT code", "known_error": "In our tests on over 100 crystals, our DFT code's and VASP's mean charges of an element differed by 0.01 e in the median, and by about 0.3 e at most, in perchlorates, where our DFT code's match a calculation with all the electrons."}, "notes": ["Sites are numbered by element in the order of the structure's list, and are given only where an element's atoms differ by 0.05 e or more.", "A Bader charge is not an oxidation state: in a salt it's usually smaller, and in an alloy it also counts how the atoms share the space.", "Our own script averages the atoms' charges, and gives any maximum of the density on a bond between two like atoms of a non-metal or metalloid to those atoms.", "The values leave out spin–orbit coupling.", "The remaining notes are on the crystal's structure and ground state.", "r²SCAN binds monovalent Cu in halides too weakly against divalent Cu and the metal, by 0.3 to 0.5 eV for each Cu atom in our tests against measurement. So it makes the real CuCl, CuBr and CuI unstable, and halides with less Cu too stable.", "r²SCAN+rVV10 puts Cu's and Ag's filled d levels too high, so such a compound's gap is typically 1 to 2 eV too narrow, and can close."], "structure": {"cell": {"a": 8.467, "b": 5.607, "c": 8.082, "beta": 106.39}, "sites": [["Rb", "2e", 0.207, 0.25, 0.357], ["Cu", "4f", 0.3751, 0.0199, 0.8498], ["I", "2e", 0.093, 0.25, 0.7694], ["I", "2e", 0.6525, 0.25, 0.8893], ["Br", "2e", 0.6285, 0.25, 0.3964]], "relaxed_in": "r²SCAN+rVV10", "starting_structure": "a calculated one, made by putting other elements into a structure from the Materials Project or the Crystallography Open Database and relaxing it with the learned potential PET-OMat"}, "values": {"mean_charges_e": {"Rb": 0.85, "Cu": 0.39, "I": -0.48, "Br": -0.67}, "charges_of_unlike_sites_e": {"I1": -0.56, "I2": -0.39}, "mean_basin_volumes_Å3": {"Rb": 29.4, "Cu": 14.4, "I": 44.9, "Br": 35.8}}, "ground_state": {"method": "r²SCAN+rVV10", "program": "our DFT code", "energy_above_hull_meV_per_atom": 24, "magnetic_order": "none"}, "run_times": {"this_property": ["Our DFT code, r²SCAN+rVV10 single point with Bader charges (12 atoms, 120 k-points): 13 s on 16 vCPUs (AMD EPYC)."]}}